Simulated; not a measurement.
{"formula": "Ga3AlAs4", "space_group": "P-43m", "property": "point defect", "of": {"defect": "Mg on Al's site"}, "method": {"name": "DD-RSH-CAM supercell at one k-point, with the atoms relaxed from where r²SCAN left them after a search in PBEsol, and corrected for its size, with r²SCAN's changes of energy in a larger supercell of 96 atoms", "program": "VASP 6.6.1, with our DFT code for the band gap and the permittivities, and pydefect 0.10.1 for the correction", "known_error": "Four deep acceptors' levels were 0.4 to 1.2 eV deeper than measured; those tests had no larger supercell and no relaxation in the hybrid."}, "notes": ["Charges from +1 to −1 were calculated, in a supercell of 48 atoms whose images lie 9.8 Å apart. There, at one mean-value k-point, away from Γ, VASP relaxed six defect structures with PBEsol, and then, with r²SCAN, the best at each charge that the defect held. A relaxation stops, often at its first step in the second functional, once it is predicted to gain under 4 meV more in the first or 8 meV in the second, and that gain is counted. One that runs out of steps may have up to 50 meV left. The size correction (after Kumagai and Oba) uses a static permittivity of 12.6.", "Only the nearest neighbours are listed, so longer bonds may be left out.", "A shallow level's depth isn't the hybrid's own, since the model takes its mass and permittivity from the study in r²SCAN.", "The remaining notes are on the crystal's structure and ground state.", "The gap in r²SCAN is typically 20 to 30% too narrow, by our tests."], "caution": "Some of these results are doubtful; see the notes after them.", "structure": {"cell": {"a": 5.671}, "sites": [["Ga", "3c", 0, 0.5, 0.5], ["Al", "1a", 0, 0, 0], ["As", "4e", 0.2498, 0.2498, 0.2498]], "relaxed_in": "r²SCAN", "starting_structure": "an ordered model of a disordered alloy, made by putting other elements into a structure from the Materials Project or the Crystallography Open Database and relaxing it with the learned potential PET-OMat"}, "values": {"host_band_gap_eV": 1.84, "stable_charges": [0, -1], "transition_levels": [{"charges": "0/-1", "above_valence_band_eV": 0.04, "below_conduction_band_eV": 1.8, "kind": "shallow acceptor"}]}, "ground_state": {"method": "r²SCAN", "program": "our DFT code", "energy_above_hull_meV_per_atom": 3, "magnetic_order": "none"}, "notes_on_the_results": {"notes": ["VASP then relaxed the perfect cell and two of the defect's structures in DD-RSH-CAM, on the same lattice. The perfect cell's atoms moved by up to 0.01 Å, which gained 0.01 eV, and the defect's structures were given the same moves beforehand. The valence-band top is the perfect cell's highest level, moved by r²SCAN's step from its k-point to the true top, and the gap of 1.8 eV is DD-RSH-CAM's by our DFT code. DD-RSH-CAM's share of exact exchange falls from 100% at short range to 9% at long range, which is the inverse of the crystal's electronic permittivity, and is half way between at 0.4 Å.", "With r²SCAN, VASP also relaxed the states that are stable or nearly so in a larger supercell, of 96 atoms whose images lie 13.9 Å apart, and corrected them likewise. That changed their energies by +0.01 eV at −1. DD-RSH-CAM wasn't run in that cell, and its energies at those charges are given the same changes.", "As the Fermi level rises through the gap, the defect's charge goes from 0 to −1. (0/−1) is shallow: no deeper state of its hole was found, and a hydrogen-like model with a calculated band mass of 0.5 free-electron masses binds it by roughly 0.043 eV. No positive state was found to be stable in the gap.", "Counting from the valence-band top, the study from r²SCAN's energies, in HSE06's gap of 1.7 eV, has (0/−1) shallow, about 0.043 eV from the valence-band top by a hydrogen-like model.", "At a charge of −1, it has 4 As at 2.53 Å, where Al had 4 As at 2.45 Å.", "In DD-RSH-CAM some of the charge is in a band at a charge of 0, so that state is left out.", "The defect's own relaxation in DD-RSH-CAM gained 0.00 eV at −1.", "These further numbers aren't settled. A state at a charge of 0 isn't counted, since some of the charge is in a band. If it is counted, then by DD-RSH-CAM's own states, at 0 and −1, (0/−1) lies 0.14 eV inside the valence band. The energy of so spread a hole depends on the cell. At its one k-point, the perfect crystal's highest filled level lies 0.63 eV below the valence-band top, and the hole gains up to 0.17 eV by exchange with itself."]}, "run_times": {"this_property": ["Our DFT code, r²SCAN DFPT permittivity and Born charges with their ground state (8 atoms, 128 k-points, 432-point k-mesh for the density and further k-points of its own for the field's response): 56 s on 4 vCPUs (AMD EPYC).", "Our DFT code, RPA@r²SCAN dielectric matrix at one q-point with its ground state (8 atoms, 4 k-points, 761 empty bands, 150 eV screening cutoff): 10 s on 16 vCPUs (Intel Xeon).", "Our DFT code, DD-RSH-CAM single point (8 atoms, 5×5×5 k-mesh): 26 s on 16 vCPUs (AMD EPYC).", "Our DFT code, DD-RSH-CAM's screened stand-in single point with band energies (8 atoms, 5×5×5 k-mesh, bands at 1 k-point): 29 s on 16 vCPUs (AMD EPYC).", "Our DFT code, r²SCAN single point (8 atoms, 54 k-points): 5 s on 4 vCPUs (AMD EPYC).", "Our DFT code, HSE06 single point with band energies (8 atoms, 5×5×5 k-mesh, bands at 1 k-point): 34 s on 16 vCPUs (AMD EPYC).", "Our DFT code, r²SCAN single point with band energies (8 atoms, 5×5×5 k-mesh, bands at 4 k-points): 5 s on 4 vCPUs (AMD EPYC).", "Our DFT code, r²SCAN DFPT Γ-point phonons, permittivity and Born charges with their ground state (8 atoms, 128 k-points, 432-point k-mesh for the density and further k-points of its own for the field's response): 35 s on 16 vCPUs (AMD EPYC).", "pydefect, finite-size charge corrections, 7 runs: 2 s each on 4 vCPUs (AMD EPYC), summing to 14 s.", "Its runs, timed or not, include those on the perfect crystal, and the semilocal search for the defect's structures."]}}